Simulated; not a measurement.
{"formula": "BaCaLa2", "space_group": "P4mm", "property": "orbital make-up of the electronic states", "method": {"name": "r²SCAN, with Löwdin's projections of the states", "program": "our DFT code", "known_error": "In our tests on 61 crystals, our DFT code and VASP agreed within 0.05 eV on a centre and 1 point on a share nine times in ten, but another choice of orbitals often changes a share by 10 to 60% of itself, and typically moves a centre by 0.1 eV, or by 0.3 for an early metal's d and 0.7 for a metal's p."}, "notes": ["Our DFT code projects the states on free atoms' orbitals, made orthogonal by Löwdin's method, and our own script averages over energy, so counts and shares are approximate.", "The remaining notes are on the crystal's structure and ground state.", "r²SCAN can give a metal moments that are too large, or that the real one lacks, and can choose the wrong order."], "caution": "The crystal's structure or ground state is in some doubt; see the notes after the results.", "values": {"filled_shells": null, "shares_at_the_fermi_level_percent": null}, "structure": {"cell": {"a": 3.918, "c": 11.7}, "sites": [["Ba", "1a", 0, 0, 0], ["Ca", "1b", 0.5, 0.5, 0.2863], ["La", "1a", 0, 0, 0.5254], ["La", "1b", 0.5, 0.5, 0.7306]], "relaxed_in": "r²SCAN", "starting_structure": "a calculated one from the Alexandria database"}, "ground_state": {"method": "r²SCAN", "program": "our DFT code", "energy_above_hull_meV_per_atom": 59, "magnetic_order": "antiferromagnetic", "kind_of_order_is_decided_in_this_method": false}, "notes_on_the_results": {"notes": ["A run for this analysis departs from the ground state's: a moment differs by 0.18 μB. So one of the two isn't converged, or they are in different states. For that reason its figures, which follow, don't count as the crystal's values. Filled states per atom, of the shells that this analysis covers, with their centre, and in brackets their mean energies around the 10% and the 90% mark: Ba 5p, 6.0 electrons at −14.37 eV (−14.73 to −14.08); La 5d, 2.4 electrons at −0.70 eV (−1.40 to −0.15); La 4f, 0.1 electrons at −0.46 eV (−1.09 to −0.07). Energies are from the Fermi level, and states are counted down to −12 eV, or −17 for Ba 5p and La 5d. A shell may have gaps between its marks, and a little weight in a distant band can pull either one far out. The d shell of La is wide enough to take in part of its neighbours' states, so its count can be too high. The f shell of La is empty in the free atom, so what is counted in it is mixed in from other states, and depends much on the projection.", "A run for this analysis departs from the ground state's: a moment differs by 0.18 μB. So one of the two isn't converged, or they are in different states. For that reason its figures, which follow, don't count as the crystal's values. States at the Fermi level, per eV and per atom of each element: Ba 5d 0.941, Ca 3d 0.519, La 5d 1.134 and La 4f 0.085. So the states there are 20% Ba 5d, 11% Ca 3d, 49% La 5d, 4% La 4f and 15% in other orbitals. The d shells of Ba, Ca and La are wide enough to take in part of their neighbours' states, so their shares can be too high. The f shell of La is empty in the free atom, so its share depends much on the projection. All the states, of both spins, per eV and atom: 1.150 at the Fermi level. Below it they average 1.469 over 0.3 eV and 1.352 over 1.5 eV, and above it 1.109 and 1.786. Within 1.5 eV of the Fermi level, and averaged over about 0.1 eV, that density is highest (3.32) at the upper end of that range. It is lowest (0.73) at the lower end of that range.", "The remaining notes are on the crystal's structure and ground state.", "The magnetic order is undecided, since the lowest states are too close to rank with confidence."]}, "run_times": {"this_property": ["Our DFT code, r²SCAN single point with density of states, 8 runs (8 atoms, 867-point k-mesh for the density of states, spin-polarised): from 1.9 min (243 k-points) to 6.6 min (588 k-points) on 16 vCPUs (AMD EPYC), summing to 28 min.", "Of these, the runs added for the analysis of the shells (methods run: r²SCAN) used 3.8 vCPU-hours.", "Of these, the runs added for the analysis of the Fermi level (methods run: r²SCAN) used 3.8 vCPU-hours.", "A calculation may also rest on runs that weren't added for it."]}}